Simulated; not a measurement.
{"property": "core-level binding energies and their shifts (XPS)", "surface": "bare cubic TaN(100), distorted", "species": "AlMe3 (trimethylaluminium), adsorbed whole. Its Al is bonded to 1 N of the surface; 2 of its C are each bonded to 1 Ta of the surface; 2 of its H are each bonded to 1 Ta of the surface.", "series": ["Core levels after adsorption of the methylaluminium chlorides on bare cubic TaN(100), distorted, changing the number of Cl", "Core levels after adsorption of compounds of Al on bare cubic TaN(100), distorted, changing the ligands", "Core levels after adsorption of the compounds MMe3 on bare cubic TaN(100), distorted, changing the central atom M", "Core levels after adsorption of AlMe3 on the bare (100) faces of cubic nitrides and carbides, changing the compound"], "slab": "The slab was cut from the bulk crystal, with 3 atomic layers. The lowest is held at the bulk's places. The best arrangements from annealing with the learned potential PET-MAD-S were at most 0.01 eV lower in DFT. Here its cell has 48 Ta, 48 N, Al, 3 C and 9 H in all, on 1.54 nm², which makes 0.65 of the added species per nm². Real cubic TaN has vacancies. This perfect, thin slab distorts, which lifts one top N in four and lowers the energy by about 0.17 eV for each top Ta. That pattern is this cell's, not a measured one, and an adsorbate can change it. The clean face is metastable, as a rearranged form of a slab of 64 atoms lies about 0.9 eV lower in r²SCAN+rVV10.", "definition": "A binding energy is the energy that takes one electron out of that atom's core shell, with the other electrons relaxed and the nuclei held, as in the main line of an X-ray photoelectron spectrum (XPS). It counts from the Fermi level. For a shift from a gas, the clean face's work function is added. A shift is this line less the other, so that a positive one is a higher binding energy. Its initial-state part is the change in the depth of the shell's Kohn–Sham level without a hole, and its final-state part is the rest, which is negative where the hole is better screened. Satellites, multiplets and vibrations are left out.", "method": "Plane-wave PAW DFT in VASP 6.6.1, in r²SCAN, RPBE and PBEsol, all on that one structure, with a cutoff of 450 eV, real-space projectors, Gaussian smearing of 0.15 eV, a Γ-centred 3×3 mesh, and the Coulomb kernel cut off across the vacuum. The PAW files are Ta_pv, N_GW, Al_GW, C and H. Each energy is the difference of two self-consistent total energies, with and without the hole (ΔSCF). The hole is spherical and has no spin, and the rest of the core is frozen. The runs have no spin. The electron goes to the Fermi level. Our own classical correction, for a charge and its mirror image with the calculated dipole, takes out the repulsion of the hole's periodic images. Charges are Bader's, from critic2, and count the hole's own. They're only a rough guide to a shift, since a hole makes its atom's basin swell, and the border between two atoms of one element moves easily. So a species' gain of Bader electrons overstates what the hole draws from the slab, most of all where its atom is bonded to the surface. A bond here is a distance within about 0.4 Å of the sum of two covalent radii.", "scale": "The calculation gives only differences, so each functional is made to match one measured line of each element, which no shift depends on: Al 2p3/2 at 72.7 eV from the Fermi level in aluminium (as given by Preobrajenski et al., 2021); C 1s at 290.84 eV in CH4 gas (as given by Wang and Chong, 2025); Ta 4f7/2 at 21.6 eV from the Fermi level in tantalum (as given by the X-Ray Data Booklet); N 1s at 405.52 eV in NH3 gas (as given by Jana and Herbert, 2023).", "known_errors": "Our lab check was on faces of metals, clean and with atoms or small molecules. r²SCAN missed 19 measured shifts of the substrate's own top atoms by 0.07 eV on average, or 20% of their mean size (RPBE by 0.06 eV and PBEsol by 0.06 eV), and by 0.1 at most, and had the right sign in 15 of the 15 of 0.2 eV or more. It missed 34 binding energies by 0.20 eV on average, or 0.05% (RPBE by 0.26 eV and PBEsol by 0.27 eV), and by 0.7 at most. In a change of those from one species or surface to another it missed by 0.29 eV, or 23% of the changes' mean size. That met our own marks. It had no case like this one, with such a species on this sort of substrate, so these values' errors may be larger. The scale of Al and Ta is set in a metallic crystal, and carries over to other materials less well. On such scales r²SCAN's binding energies of gases were off from measurements by -0.1 to +0.1 eV for Sn, -1.2 to -0.3 eV for Ti, -1.1 to -0.3 eV for Cr, +0.3 to +0.4 eV for Fe and +0.2 to +0.9 eV for Co (at most 0.3%), and no other element was tested. A distance between such a line and another element's has that error too, and shifts between like compounds should be surer. On the molecules by which we chose the PAW files, r²SCAN's shifts differed on average from those of all-electron PySCF, whose whole core relaxes, by 0.15 eV for Al (6%; 6 molecules; 0.09 eV in the final-state part alone), 0.05 eV for C (1%; 10 molecules; 0.03 eV in the final-state part alone), 0.19 eV for Ta (6%; 3 molecules; 0.07 eV in the final-state part alone) and 0.04 eV for N (1%; 8 molecules; 0.02 eV in the final-state part alone). In tests on Al, Cu or Ru, a line moved by 0.02 eV on average and 0.07 at most with the holes twice as far apart, at the same coverage (6 holes, in PBEsol); by 0.01 eV on average and 0.02 at most with a finer k-mesh (6 holes, in PBEsol); by 0.04 eV on average and 0.14 at most with a cutoff of 600 eV and exact projectors (6 holes, in r²SCAN). At the top of a tall species the holes' distance moved one by 0.11 eV. No thicker slab of a metal was tested. No shift of a surface species from a free molecule was checked against measurements, and such a one also has the error of the face's vacuum level. The lines are for this coverage, and include the field of the species in the other cells. In three PBEsol tests outside metals, a quarter of the coverage moved a line by 0.14 to 0.37 eV, or 14 to 27% of the species' change to the vacuum level. A line also depends on its structure: bonds 0.02 Å shorter moved one molecule's Hf 4f by 0.22 eV.", "substrate": {"about": "Its own lines are of a hole in a supercell of 128 atoms of the bulk crystal, at the slab's calculated lattice. The scales' crystals have lattices of their own, so even a pure metal's line can differ a little from the one that sets its scale.", "doubt": "Ta's levels in the clean slab's middle lie 0.8 eV higher than the bulk's, from the Fermi level in r²SCAN. So the slab is probably too thin, or too distorted, and its lines and shifts may be off by as much.", "binding_energy_eV": {"Ta 4f7/2": {"r²SCAN": 24.02, "RPBE": 23.92, "PBEsol": 23.89}, "N 1s": {"r²SCAN": 398.42, "RPBE": 398.45, "PBEsol": 398.64}}, "clean_face's_work_function_eV": {"r²SCAN": 3.28, "RPBE": 3.18, "PBEsol": 3.49}, "work_function_with_the_species_in_r²SCAN_eV": 3.16}, "lines": [{"line": "Al 2p3/2", "atom": "Al1", "which_is": "Al in AlMe3, bonded to 3 C, and to N of the surface", "atoms_like_it_with_itself": 1, "bond_lengths_ang": {"C": [1.97, 2.04, 2.04], "surface N": [1.91]}, "height_over_the_clean_face's_outermost_heavy_atom_ang": 1.4, "binding_energy_eV": {"r²SCAN": 73.9, "RPBE": 73.84, "PBEsol": 73.67}, "shifts": [{"from": "free AlMe3's Al bonded to 3 C", "eV": {"r²SCAN": -2.16, "RPBE": -2.26, "PBEsol": -2.15}, "initial-state_part_in_r²SCAN_eV": 0.34, "final-state_part_in_r²SCAN_eV": -2.5}], "in_r²SCAN": {"bader_charge_without_and_with_the_hole_e": [2.32, 2.38], "species'_gain_of_bader_electrons_with_the_hole": 0.5, "correction_for_the_hole's_images_already_included_eV": -0.02}}, {"line": "C 1s", "atom": "C2", "which_is": "C in AlMe3, bonded to 3 H and Al, and to Ta of the surface", "atoms_like_it_with_itself": 2, "bond_lengths_ang": {"H": [1.09, 1.1, 1.1], "Al": [2.04], "surface Ta": [2.53]}, "height_over_the_clean_face's_outermost_heavy_atom_ang": 1.9, "binding_energy_eV": {"r²SCAN": 284.7, "RPBE": 284.67, "PBEsol": 284.64}, "shifts": [{"from": "free AlMe3's C bonded to 3 H and Al", "eV": {"r²SCAN": -1.48, "RPBE": -1.59, "PBEsol": -1.41}, "initial-state_part_in_r²SCAN_eV": 0.89, "final-state_part_in_r²SCAN_eV": -2.37}], "in_r²SCAN": {"bader_charge_without_and_with_the_hole_e": [-0.7, -1.41], "species'_gain_of_bader_electrons_with_the_hole": 0.38, "correction_for_the_hole's_images_already_included_eV": -0.02}}, {"line": "C 1s", "atom": "C3", "which_is": "C in AlMe3, bonded to 3 H and Al", "atoms_like_it_with_itself": 1, "bond_lengths_ang": {"H": [1.1, 1.1, 1.1], "Al": [1.97]}, "height_over_the_clean_face's_outermost_heavy_atom_ang": 2.5, "binding_energy_eV": {"r²SCAN": 284.32, "RPBE": 284.26, "PBEsol": 284.19}, "shifts": [{"from": "free AlMe3's C bonded to 3 H and Al", "eV": {"r²SCAN": -1.86, "RPBE": -1.99, "PBEsol": -1.86}, "initial-state_part_in_r²SCAN_eV": 0.28, "final-state_part_in_r²SCAN_eV": -2.14}], "in_r²SCAN": {"bader_charge_without_and_with_the_hole_e": [-0.72, -1.4], "species'_gain_of_bader_electrons_with_the_hole": 0.36, "correction_for_the_hole's_images_already_included_eV": -0.04}}, {"line": "Ta 4f7/2", "atom": "Ta4", "which_is": "surface Ta bonded to 5 N and H, and to C of the species", "atoms_like_it_with_itself": 2, "bond_lengths_ang": {"N": [2.17, 2.19, 2.2, 2.24, 2.35], "H": [2.28], "species C": [2.53]}, "height_over_the_clean_face's_outermost_heavy_atom_ang": -0.7, "binding_energy_eV": {"r²SCAN": 23.94, "RPBE": 23.8, "PBEsol": 23.77}, "shifts": [{"from": "the substrate's own line", "eV": {"r²SCAN": -0.08, "RPBE": -0.11, "PBEsol": -0.12}, "initial-state_part_in_r²SCAN_eV": -0.17, "final-state_part_in_r²SCAN_eV": 0.09}], "in_r²SCAN": {"bader_charge_without_and_with_the_hole_e": [1.84, 1.34], "correction_for_the_hole's_images_already_included_eV": 0.0}}, {"line": "N 1s", "atom": "N5", "which_is": "surface N bonded to 5 Ta, and to Al of the species", "atoms_like_it_with_itself": 1, "bond_lengths_ang": {"Ta": [2.22, 2.35, 2.35, 2.39, 2.39], "species Al": [1.91]}, "height_over_the_clean_face's_outermost_heavy_atom_ang": -0.5, "binding_energy_eV": {"r²SCAN": 397.72, "RPBE": 397.75, "PBEsol": 397.94}, "shifts": [{"from": "the substrate's own line", "eV": {"r²SCAN": -0.7, "RPBE": -0.7, "PBEsol": -0.69}, "initial-state_part_in_r²SCAN_eV": -0.82, "final-state_part_in_r²SCAN_eV": 0.12}], "in_r²SCAN": {"bader_charge_without_and_with_the_hole_e": [-1.98, -1.59], "correction_for_the_hole's_images_already_included_eV": 0.0}}], "agreement_of_the_functionals": {"shifts_whose_sign_they_agree_on": 4, "shifts_whose_sign_they_disagree_on": 0, "other_shifts_within_0.1_eV_of_zero_in_one_or_more": 1, "their_mean_span": "0.09 eV, or 7% of the shifts' mean size"}, "clean_face's_top_atoms'_binding_energies_in_r²SCAN_eV": ["N bonded to 5 Ta, 0.0 Å deep: 397.65", "Ta bonded to 5 N, 0.7 Å deep: 23.85", "N bonded to 5 Ta, 0.6 Å deep: 397.33"], "structure": {"about": "In Å, with z along the outward normal. The atoms with lines are numbered, and the rest of the species and the slab's nearest atoms follow.", "cell_ang": [[12.409, 0.0, 0.0], [0.0, 12.409, 0.0], [0.0, 0.0, 19.0]], "atoms": ["Al1 0.00 0.00 0.00", "C2 -1.07 1.66 0.48", "C3 1.65 0.00 1.08", "Ta4 -1.38 1.62 -2.03", "N5 0.32 0.00 -1.88", "H 2.29 0.87 0.93", "H 2.29 -0.88 0.93", "H 1.36 0.00 2.14", "C -1.07 -1.66 0.48", "H -1.57 -1.19 1.34", "H -0.32 -2.36 0.87", "H -1.88 -2.30 0.09", "H -1.57 1.20 1.34", "H -0.32 2.36 0.86", "H -1.88 2.30 0.09", "N -2.92 3.14 -1.75", "N -2.80 0.00 -1.65", "N -1.31 1.34 -4.21", "Ta 0.43 0.00 -4.10", "N 0.26 3.14 -1.91", "Ta -1.39 -1.62 -2.03", "N -2.92 -3.13 -1.75", "Ta 2.00 -1.69 -2.06", "Ta 2.00 1.69 -2.06", "Ta -2.69 3.11 -4.07", "Ta 0.06 3.06 -4.12", "N 0.26 -3.14 -1.91", "Ta -4.33 1.45 -2.07", "Ta -2.97 0.00 -4.00", "N 3.40 0.00 -1.80", "N -1.31 -1.34 -4.21", "Ta -1.41 4.76 -2.07", "N 1.77 -1.72 -4.19", "N 1.77 1.72 -4.19", "Ta -1.41 7.65 -2.07", "N 3.38 -3.13 -1.32", "Ta -4.33 -1.45 -2.07", "N 3.38 3.13 -1.32"]}, "run_times": ["the ground state of a slab in VASP, in PBEsol and then RPBE and then r²SCAN (109 atoms): 2,189 s on 16 vCPUs (AMD EPYC).", "a core hole of a slab in VASP, in PBEsol and then RPBE and then r²SCAN, 5 runs (109 atoms): 1,549 to 2,890 s each on 16 vCPUs (AMD EPYC, Intel Xeon)."]}